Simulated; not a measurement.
{"formula": "KCeCoF6", "space_group": "P-31c", "property": "band gap", "method": {"name": "HSE06, without phonons or spin–orbit coupling", "program": "dft", "known_error": "In our tests on 44 magnetic insulators of 3d metals, HSE06 missed the measured gap, mostly an edge of absorption, by 0.7 eV on average, and was usually too wide."}, "notes": ["The least direct gap is taken within one spin.", "Excitations within a partly filled d shell can absorb light far below this gap.", "The remaining notes are on the crystal's structure and ground state.", "r²SCAN+U can choose the wrong magnetic order, or give one to a crystal that really has none."], "caution": "The crystal's structure or ground state is in some doubt; see the notes after the results.", "structure": {"cell": {"a": 5.913, "c": 10.513}, "sites": [["K", "2b", 0, 0, 0], ["Ce", "2c", "1/3", "2/3", 0.25], ["Co", "2d", "2/3", "1/3", 0.25], ["F", "12i", 0.0325, 0.3818, 0.6449]], "relaxed_in": "r²SCAN+U (U = 1 eV on Ce and 2.3 eV on Co)", "starting_structure": "a calculated one from the Alexandria database"}, "values": {"band_gap_eV": 4.14, "gap_type": "between opposite spins", "valence_top_at": "M", "conduction_bottom_at": "M", "least_direct_gap_eV": 4.39, "least_direct_gap_at": "Γ", "sizes_of_the_largest_moments_within_atomic_spheres_μB": {"Co": 2.66, "Ce": 0.94}}, "ground_state": {"method": "r²SCAN+U", "program": "dft", "energy_above_hull_meV_per_atom": 136, "band_gap_eV": 2.16, "magnetic_order": "ferromagnetic", "kind_of_order_is_decided_in_this_method": false}, "notes_on_the_results": {"notes": ["The valence top is in the majority spin, and the conduction bottom in the other.", "The remaining notes are on the crystal's structure and ground state.", "The magnetic order is undecided, since the lowest states are too close to rank with confidence."]}, "run_times": {"this_property": ["HSE06 single point with band energies (18 atoms, 32 k-points, bands at 2 k-points, spin-polarised): 94 s on 16 vCPUs (AMD EPYC)."]}}